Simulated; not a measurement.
{"formula": "Ba5InI4", "space_group": "I4/m", "property": "relaxed structure and formation energy", "method": {"name": "r²SCAN+rVV10", "program": "dft"}, "notes": ["A learned potential took the relaxation's first steps, and DFT finished it. No distortion of lower symmetry was looked for, except any that an order of spins or orbitals brings, so the crystal may be unstable against one.", "The values with spin–orbit coupling rest on a further run, with no atom moved. All the others leave it out.", "The hull is built from a list of measured and predicted phases of these elements, in the same method. Most of those were relaxed by a learned potential and then loosely by DFT, which in a few left the potential's cell as it was.", "The states at the Fermi level are averaged over about 0.1 eV.", "A label such as Ba1 counts that element's sites, in the structure's order.", "The formation energy is relative to bcc Ba, fcc In and solid I₂.", "Our list of phases has no other structure of this formula, so none was compared."], "values": {"formation_energy_eV_per_atom": -1.428, "energy_above_hull_meV_per_atom": 0, "cohesive_energy_eV_per_atom": 3.39, "band_gap_eV": 0.0, "states_at_fermi_level_per_eV_per_atom": 0.33, "unenhanced_sommerfeld_coefficient_mJ_per_K2_per_mol_of_atoms": 0.77, "density_g_per_cm3": 4.96, "volume_Å3_per_atom": 43.79, "magnetic_order": "none", "formation_energy_with_spin_orbit_eV_per_atom": -1.419, "band_gap_with_spin_orbit_eV": 0.0, "states_at_fermi_level_with_spin_orbit_per_eV_per_atom": 0.33, "dimensions_of_bonding": 3, "is_polar": false, "nearest_neighbours_Å": {"Ba–In": 3.38, "Ba–I": 3.52}, "neighbours": {"Ba1": "2 In at 3.51 Å and 4 I at 3.60 Å", "Ba2": "1 In at 3.38 Å and 5 I at 3.52 to 3.59 Å", "In": "6 Ba (4 at 3.38 and 2 at 3.51 Å) [octahedron]", "I": "6 Ba at 3.52 to 3.60 Å"}, "lowest_mixture_of_other_formulas": [{"formula": "Ba6InI5", "space_group": "C2/m", "share_of_atoms": 0.8, "formation_energy_eV_per_atom": -1.456, "structure_is_from": "Alexandria"}, {"formula": "Ba5In2I2", "space_group": "Cmce", "share_of_atoms": 0.15, "formation_energy_eV_per_atom": -1.02, "structure_is_from": "Alexandria"}, {"formula": "BaI2", "space_group": "Pnma", "share_of_atoms": 0.05, "formation_energy_eV_per_atom": -2.096, "structure_is_from": "the Materials Project"}], "energy_above_that_mixture_meV_per_atom": -6}, "structure": {"cell": {"a": 11.176, "c": 7.011}, "sites": [["Ba", "2a", 0, 0, 0], ["Ba", "8h", 0.2144, 0.4001, 0], ["In", "2b", 0, 0, 0.5], ["I", "8h", 0.0937, 0.6921, 0]], "relaxed_in": "r²SCAN+rVV10", "before_relaxation": {"source": "a calculated one from the Alexandria database", "space_group": "I4/m", "cell": {"a": 11.37, "c": 7.106}, "sites": [["Ba", "2a", 0, 0, 0], ["Ba", "8h", 0.217, 0.4016, 0], ["In", "2b", 0, 0, 0.5], ["I", "8h", 0.0931, 0.6915, 0]]}}, "notes_on_the_results": {"notes": ["Through its 4 I, Ba1 shares edges with 4 Ba, and corners with 12 Ba (Ba–I–Ba 86 to 174°). Through its 5 I, Ba2 shares edges with 8 Ba, and corners with 9 Ba (Ba–I–Ba 84 to 180°). That count leaves out In.", "No moments survive from a start with parallel spins."], "on_the_method": {"known_error": "On compounds with a large volume per atom in our tests, it missed measured formation enthalpies by 0.06 eV per atom and volumes by 1.7% on average. Its competing phases and elements may have used any of our builds. Put on one zero, their energies agreed within 0.13 meV per atom in nine of ten, but about one magnetic run in fifty ended in another state."}}, "run_times": {"relaxation_and_ground_state": ["The learned potential PET-MAD, first guess at the structure, which DFT may not use (10 atoms): 15 s on 4 vCPUs (AMD EPYC).", "r²SCAN+rVV10 single point, 2 runs (10 atoms): 16 s (96 k-points, light settings) and 31 s (24 k-points, spin-polarised) on 4 vCPUs (Intel Xeon).", "r²SCAN+rVV10 single point (10 atoms, 96 k-points, spin-polarised, light settings): 10 s on 16 vCPUs (Intel Xeon).", "r²SCAN+rVV10 relaxation, 2 runs (10 atoms): 5 s (96 k-points, 5 steps) and 17 s (256 k-points, 2 steps) on 16 vCPUs.", "r²SCAN+rVV10 single point with band energies (10 atoms, 108 k-points, bands at 91 k-points): 12 s on 16 vCPUs (Intel Xeon).", "r²SCAN+rVV10 single point with density of states (10 atoms, 45 k-points, 360-point k-mesh for the density of states): 8 s on 16 vCPUs (Intel Xeon).", "r²SCAN+rVV10+SOC single point with density of states (10 atoms, 45 k-points, 360-point k-mesh for the density of states): 15 s on 16 vCPUs (AMD EPYC).", "Together these used 22 vCPU-minutes."]}}